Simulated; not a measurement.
{"formula": "Mn4CoNi3Ge4", "space_group": "Pm", "property": "relaxed structure and formation energy", "method": {"name": "r²SCAN", "program": "dft", "known_error": "On magnetic metals in our tests, it missed measured formation enthalpies by 0.08 eV per atom and volumes by 2% on average. Its competing phases and elements may have used any of our builds. Put on one zero, their energies agreed within 0.13 meV per atom in nine of ten, but about one magnetic run in fifty ended in another state."}, "notes": ["A learned potential took the relaxation's first steps, and DFT finished it. No distortion of lower symmetry was looked for, except any that an order of spins or orbitals brings, so the crystal may be unstable against one.", "The hull is built from a list of measured and predicted phases of these elements, in the same method. Most of those were relaxed by a learned potential and then loosely by DFT, which in a few left the potential's cell as it was.", "In our tests the cohesive energies of 22 transition metals missed by 0.4 eV per atom on average, and a compound carries its elements' errors in proportion.", "The states at the Fermi level are averaged over about 0.1 eV.", "A label such as Mn1 counts that element's sites, in the structure's order.", "Our list of phases has no other structure of this formula, so none was compared.", "The relaxed crystal is itself among the listed phases, one from the Materials Project.", "r²SCAN puts the magnetic metals Cr, Fe and Co too low in energy beside many of their compounds, so one that has been made can seem unstable, most of all where that element is among its competing phases. In our tests, the formation energies of CoSb, Co₂P, Zr₂Co, HfCo₂, FeGe, FeSi and Cr₃Si lay about 0.1 to 0.2 eV per atom above measured ones, but those of Pt's alloys with Cr or Fe (CrPt₃, FePt, FePt₃ and Fe₃Pt) lay about as far below.", "r²SCAN can give a metal moments that are too large, or that the real one lacks, and can choose the wrong order.", "r²SCAN's large moments on Mn made several metals' volumes over 5% too large in our tests."], "caution": "Some of these results are doubtful; see the notes after them.", "structure": {"cell": {"a": 6.019, "b": 3.739, "c": 7.087, "beta": 89.95}, "sites": [["Mn", "1a", 0, 0, 0], ["Mn", "1a", 0.5037, 0, 0.1415], ["Mn", "1b", 0.0579, 0.5, 0.6434], ["Mn", "1b", 0.5651, 0.5, 0.5022], ["Co", "1a", 0.8738, 0, 0.3818], ["Ni", "1a", 0.3794, 0, 0.7642], ["Ni", "1b", 0.1805, 0.5, 0.2646], ["Ni", "1b", 0.6703, 0.5, 0.8831], ["Ge", "1a", 0.2652, 0, 0.4483], ["Ge", "1a", 0.7646, 0, 0.6994], ["Ge", "1b", 0.2878, 0.5, 0.9483], ["Ge", "1b", 0.7969, 0.5, 0.1964]], "relaxed_in": "r²SCAN", "before_relaxation": {"source": "a calculated one from the Materials Project", "space_group": "Pm", "cell": {"a": 5.954, "b": 3.69, "c": 7.097, "beta": 90.22}, "sites": [["Mn", "1a", 0, 0, 0], ["Mn", "1a", 0.4999, 0, 0.1419], ["Mn", "1b", 0.0641, 0.5, 0.6398], ["Mn", "1b", 0.5661, 0.5, 0.4982], ["Co", "1a", 0.8853, 0, 0.3772], ["Ni", "1a", 0.3878, 0, 0.7615], ["Ni", "1b", 0.1803, 0.5, 0.2607], ["Ni", "1b", 0.6792, 0.5, 0.8785], ["Ge", "1a", 0.2742, 0, 0.4465], ["Ge", "1a", 0.779, 0, 0.6915], ["Ge", "1b", 0.287, 0.5, 0.9456], ["Ge", "1b", 0.7881, 0.5, 0.196]]}}, "values": {"formation_energy_eV_per_atom": -0.285, "energy_above_hull_meV_per_atom": 25, "cohesive_energy_eV_per_atom": 4.21, "band_gap_eV": 0.0, "states_at_fermi_level_per_eV_per_atom": 0.39, "unenhanced_sommerfeld_coefficient_mJ_per_K2_per_mol_of_atoms": 0.91, "density_g_per_cm3": 7.76, "volume_Å3_per_atom": 13.29, "magnetic_order": "antiferromagnetic", "kind_of_order_is_decided_in_this_method": false, "net_moment_μB_per_formula_unit": 0.0, "dimensions_of_bonding": 3, "is_polar": true, "nearest_neighbours_Å": {"Co–Ge": 2.33, "Ni–Ge": 2.33, "Mn–Ge": 2.56}, "neighbours": {"Mn1": "5 Ge (1 at 2.56, 2 at 2.57 and 2 at 2.63 Å), 1 Co at 2.81 Å, 5 Ni (1 at 2.83, 2 at 2.85 and 2 at 2.86 Å) and 4 Mn (1 at 3.15, 2 at 3.16 and 1 at 3.19 Å)", "Mn2": "5 Ge (3 at 2.60 and 2 at 2.66 Å), 5 Ni (1 at 2.78, 2 at 2.80 and 2 at 2.83 Å), 1 Co at 2.81 Å and 4 Mn (1 at 3.15 and 3 at 3.19 Å)", "Mn3 and Mn4": "5 Ge at 2.57 to 2.64 Å, 4 Ni at 2.77 to 2.88 Å, 2 Co at 2.77 to 2.86 Å and 4 Mn at 3.13 to 3.21 Å", "Co": "4 Ge (2 at 2.33, 1 at 2.34 and 1 at 2.40 Å), 2 Ni at 2.76 Å and 6 Mn (2 at 2.77, 2 at 2.81 and 2 at 2.86 Å) [distorted cuboctahedron]", "Ni1 and Ni3": "4 Ge at 2.34 to 2.36 Å, 2 Ni at 2.70 Å and 6 Mn at 2.77 to 2.88 Å [distorted cuboctahedron]", "Ni2": "4 Ge (3 at 2.33 and 1 at 2.36 Å), 2 Co at 2.76 Å and 6 Mn (1 at 2.78, 2 at 2.83 and 3 at 2.86 Å) [distorted cuboctahedron]", "Ge1 and Ge2": "3 Ni at 2.33 to 2.36 Å, 1 Co at 2.34 to 2.40 Å and 5 Mn at 2.56 to 2.64 Å", "Ge3": "4 Ni (1 at 2.33 and 3 at 2.35 Å) and 5 Mn (3 at 2.57 and 2 at 2.66 Å)", "Ge4": "2 Co at 2.33 Å, 2 Ni at 2.35 and 2.36 Å and 5 Mn (1 at 2.58, 2 at 2.60 and 2 at 2.63 Å)"}, "shortest_distances_of_other_pairs_Å": {"Ge–Ge": 3.44, "Co–Co": 3.74}, "lowest_mixture_of_other_formulas": [{"formula": "MnNiGe", "space_group": "P-62m", "share_of_atoms": 0.75, "formation_energy_eV_per_atom": -0.334, "structure_is_from": "our own calculations"}, {"formula": "MnCoGe", "space_group": "Ima2", "share_of_atoms": 0.25, "formation_energy_eV_per_atom": -0.242, "structure_is_by_analogy": true}], "energy_above_that_mixture_meV_per_atom": 25}, "notes_on_the_results": {"notes": ["The formation energy is relative to antiferromagnetic δ-Mn (lower in r²SCAN than its usual form), ferromagnetic fcc Co (lower in r²SCAN than its usual form), ferromagnetic fcc Ni and diamond Ge.", "The magnetic order is undecided, since the lowest states are too close to rank with confidence."]}, "run_times": {"relaxation_and_ground_state": ["The learned potential PET-OMat, first guess at the structure, which DFT may not use (12 atoms): 13 s on 4 vCPUs (AMD EPYC).", "r²SCAN single point, 9 runs (spin-polarised): from 14 s (12 atoms, 288 k-points, light settings) to 3.1 min (24 atoms, 270 k-points) on 16 vCPUs, summing to 9.3 min.", "r²SCAN single point, 19 runs (spin-polarised, light settings): from 34 s (12 atoms, 280 k-points) to 6.4 min (24 atoms, 144 k-points) on 4 vCPUs, summing to 42 min.", "r²SCAN single point, 3 runs (spin-polarised): from 4 s (24 atoms, 140 k-points, light settings) to 5 s (12 atoms, 540 k-points) on one H100 GPU, summing to 14 s.", "r²SCAN relaxation (12 atoms, 240 k-points, spin-polarised, 11 steps): 9 s on one H100 GPU.", "r²SCAN relaxation, 3 runs (spin-polarised): from 47 s (24 atoms, 120 k-points, 5 steps) to 54 s (12 atoms, 240 k-points, 6 steps) on 16 vCPUs, summing to 2.5 min.", "r²SCAN single point, with its SCF unconverged, 6 runs (spin-polarised, light settings): from 14 min to 31 min (both of those: 24 atoms, 140 k-points) on 4 vCPUs, summing to 1.9 h.", "r²SCAN single point, 11 runs (spin-polarised, light settings): from 70 s to 14 min (both of those: 24 atoms, 160 k-points) on 16 vCPUs, summing to 53 min.", "r²SCAN single point, 4 runs (spin-polarised, light settings): from 19 s to 1.7 min (both of those: 24 atoms, 144 k-points) on one H100 GPU, summing to 4.6 min.", "r²SCAN single point (24 atoms, 140 k-points, spin-polarised, light settings): 3.9 min on 4 vCPUs (AMD EPYC 9R45).", "r²SCAN single point with band energies (24 atoms, 270 k-points, bands at 204 k-points, spin-polarised): 4.5 min on 16 vCPUs (Intel Xeon).", "Together these used 29 vCPU-hours and 4.9 min of an H100."]}}